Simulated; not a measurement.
{"formula": "LaYS3", "space_group": "P2_1/m", "property": "elastic stiffness", "method": {"name": "r²SCAN, from the stresses under strains of about 1% with the atoms relaxed, at 0 K", "program": "dft", "known_error": "In our tests of r²SCAN on semiconductors and insulators without moments, the bulk modulus was typically 6% from the measured one (167 crystals), and the shear modulus 4%, mostly too high (57)."}, "notes": ["The constants are the independent ones, in Voigt's notation, with x along a and y in the plane of a and b.", "The first three moduli are a polycrystal's, as Hill's means of Reuss's and Voigt's bounds, and they give the sound speeds and the Debye temperature. The hydrostatic bulk modulus is a single crystal's, in the limit of zero pressure. The minimum conductivity is Cahill's estimate of what vibrations alone would carry in the same solid fully disordered, at high temperature, and isn't the crystal's.", "An elastically stable crystal can still have unstable vibrations.", "The remaining notes are on the crystal's structure and ground state.", "The gap in r²SCAN is typically 20 to 30% too narrow, by our tests."], "values": {"bulk_modulus_GPa": 77.4, "shear_modulus_GPa": 37.1, "young_modulus_GPa": 96.0, "poisson_ratio": 0.29, "elastically_stable": true, "elastic_constants_GPa": {"C11": 124, "C12": 49.6, "C13": 51.6, "C22": 146, "C23": 52.8, "C33": 123, "C44": 43.9, "C55": 30.3, "C66": 34.5, "C15": -5.2, "C25": -4.1, "C35": -0.4, "C46": -2.9}, "density_g_per_cm3": 4.49, "hydrostatic_bulk_modulus_GPa": 77.0, "bulk_modulus_bounds_GPa": [77.0, 77.8], "shear_modulus_bounds_GPa": [36.6, 37.6], "universal_anisotropy_index": 0.15, "bulk_over_shear_modulus": 2.08, "young_moduli_along_x_y_z_GPa": [95.3, 115, 93.1], "linear_compressibilities_along_x_y_z_per_TPa": [4.79, 3.61, 4.57], "longitudinal_sound_speed_km_per_s": 5.31, "transverse_sound_speed_km_per_s": 2.87, "mean_sound_speed_km_per_s": 3.21, "debye_temperature_K": 331, "minimum_lattice_thermal_conductivity_W_per_m_K": 0.74}, "structure": {"cell": {"a": 11.136, "b": 4.028, "c": 21.773, "beta": 101.27}, "sites": [["La", "2e", 0.0912, 0.25, 0.364], ["La", "2e", 0.1998, 0.25, 0.0369], ["La", "2e", 0.309, 0.25, 0.2332], ["La", "2e", 0.698, 0.25, 0.2668], ["Y", "2e", 0.03, 0.25, 0.8502], ["Y", "2e", 0.1799, 0.25, 0.5462], ["Y", "2e", 0.4469, 0.25, 0.9165], ["Y", "2e", 0.523, 0.25, 0.5876], ["S", "2e", 0.0372, 0.25, 0.2297], ["S", "2e", 0.1249, 0.25, 0.663], ["S", "2e", 0.255, 0.25, 0.8233], ["S", "2e", 0.3636, 0.25, 0.4644], ["S", "2e", 0.453, 0.25, 0.134], ["S", "2e", 0.4935, 0.25, 0.7202], ["S", "2e", 0.6438, 0.25, 0.0137], ["S", "2e", 0.6575, 0.25, 0.4016], ["S", "2e", 0.7484, 0.25, 0.6732], ["S", "2e", 0.795, 0.25, 0.8649], ["S", "2e", 0.914, 0.25, 0.5363], ["S", "2e", 0.9423, 0.25, 0.0565]], "relaxed_in": "r²SCAN", "starting_structure": "a calculated one from the Materials Project"}, "ground_state": {"method": "r²SCAN", "program": "dft", "energy_above_hull_meV_per_atom": 0, "magnetic_order": "none"}, "run_times": {"this_property": ["r²SCAN relaxation in a fixed cell for the elastic constants, 9 runs (40 atoms, 24 k-points): from 43 s (4 steps) to 91 s (6 steps) on 16 vCPUs (AMD EPYC), summing to 9.2 min."]}}